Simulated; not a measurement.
{"formula": "Na2CdGe2S6", "space_group": "Cc", "property": "the band gap in the modified Becke–Johnson potential, a semilocal stand-in for a hybrid", "method": {"name": "the mBJ potential, starting from the crystal as relaxed in r²SCAN", "program": "VASP 6.6.1", "run_in": "mBJ", "in_general": "Tran and Blaha's potential (2009) is made for gaps. It is self-consistent on the ground state's structure and magnetic order, without spin–orbit coupling. In our tests against measured gaps, it erred by 0.2 eV without bias for 29 common s–p semiconductors, where r²SCAN was 0.55 too low. mBJ averaged 0.7 too low for wide-gap insulators, 0.4 for empty d shells and 1.3 for copper(I). Open d shells can be far off. VASP gives the potential and its levels, and our own scripts find the band edges.", "caveats": ["The authors of mBJ fitted its two parameters to the measured band gaps of 23 solids, and this crystal may have been among them."]}, "structure": {"cell": {"a": 7.338, "b": 12.692, "c": 11.657, "beta": 98.74}, "sites": [["Na", "4a", 0, 0.0091, 0], ["Na", "4a", 0.109, 0.3001, 0.6366], ["Cd", "4a", 0.1693, 0.2503, 0.2895], ["Ge", "4a", 0.0419, 0.6385, 0.512], ["Ge", "4a", 0.3565, 0.0234, 0.7637], ["S", "4a", 0.0962, 0.0553, 0.2746], ["S", "4a", 0.1125, 0.4327, 0.8468], ["S", "4a", 0.304, 0.3417, 0.1265], ["S", "4a", 0.3497, 0.1864, 0.8159], ["S", "4a", 0.3707, 0.2804, 0.485], ["S", "4a", 0.3908, -0.0012, 0.575]], "relaxed_in": "r²SCAN", "starting_structure": "a measured one from the Crystallography Open Database"}, "values": {"band_gap_in_mBJ_in_eV": 3.43, "excess_of_the_least_direct_gap_over_the_band_gap_in_mBJ_in_eV": 0.02}, "notes_on_the_results": {"notes": ["Band gap in mBJ, by VASP, on the structure that r²SCAN gave: 3.43 eV, indirect, from Γ to a point near k = (0.1, 0.06, −0.33). At their nearest, the two edges' k-points lie 0.19 Å⁻¹ apart. The least direct gap is 3.46 eV, at Γ. Here k is in the reciprocal axes of the conventional cell.", "The potential's strength c, which follows from the cell's mean of |∇ρ|/ρ, is 1.30. Becke and Johnson's own potential has c = 1.", "Band gap in r²SCAN itself, by our DFT code in the ground state: 2.80 eV, direct, at Γ."]}, "run_times": {"this_calculation": ["VASP, mBJ ground state and band-edge search (22 atoms, 18 k-points): 14 min on 16 vCPUs (AMD EPYC)."]}}